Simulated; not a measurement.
{"formula": "RbPd2O3", "space_group": "R-3m", "property": "orbital make-up of the electronic states", "method": {"name": "r²SCAN, with Löwdin's projections of the states", "program": "our DFT code", "known_error": "In our tests on 61 crystals, our DFT code and VASP agreed within 0.05 eV on a centre and 1 point on a share nine times in ten, but another choice of orbitals often changes a share by 10 to 60% of itself, and typically moves a centre by 0.1 eV, or by 0.3 for an early metal's d and 0.7 for a metal's p."}, "notes": ["Our DFT code projects the states on free atoms' orbitals, made orthogonal by Löwdin's method, and our own script averages over energy, so counts and shares are approximate.", "A shell's centre is the mean energy of the middle 80% of its filled states, over all its element's atoms, and its marks are the means around their 10% and 90% points. Its count includes its share of the bonds, so a formally empty shell has one too.", "What a shell has below the lowest energy that is counted, as in the 2s bands of N, O and F, is left out, so its count can be short.", "Energies are from the valence-band top, and states are counted down to −12 eV, or −17 for Rb 4p. A shell may have gaps between its marks, so its centre is a mean and needn't be a level. Weight in a distant band can pull a mark far out, and the centre too.", "The shares of the highest filled and the lowest empty state are means over any states that are degenerate with them. Those within 0.3 eV can differ, since a flatter band nearby can outweigh that state.", "The rest of the states lies in shells that aren't named, such as most elements' outer s, or in no orbital, as between the atoms. Most metals' empty p shells aren't projected on, so their neighbours' counts and shares take in part of that weight.", "These states are calculated without spin–orbit coupling, which would split Rb 4p."], "caution": "The crystal's structure or ground state is in some doubt; see the notes after the results.", "values": {"filled_shells": {"Rb 4p": {"electrons_per_atom": 5.9, "centre_eV": -11.29, "lower_mark_eV": -11.7, "upper_mark_eV": -10.8}, "Pd 4d": {"electrons_per_atom": 8.4, "centre_eV": -3.07, "lower_mark_eV": -6.6, "upper_mark_eV": -0.9}, "O 2p": {"electrons_per_atom": 4.9, "centre_eV": -4.49, "lower_mark_eV": -6.8, "upper_mark_eV": -1.5}}, "shares_within_0.3_eV_of_the_valence_band_top_percent": {"Pd 4d": 72, "O 2p": 20, "the rest": 8}, "shares_within_0.3_eV_of_the_conduction_band_bottom_percent": {"Pd 4d": 46, "O 2p": 45, "the rest": 8}, "shares_of_the_highest_filled_state_percent": {"Pd 4d": 70, "O 2p": 21, "the rest": 9}, "shares_of_the_lowest_empty_state_percent": {"Pd 4d": 46, "O 2p": 44, "the rest": 10}}, "structure": {"cell": {"a": 6.157, "c": 19.263}, "sites": [["Rb", "6c", 0, 0, 0.1703], ["Pd", "3a", 0, 0, 0], ["Pd", "9e", 0.5, 0, 0], ["O", "18h", 0.1666, 0.8334, 0.7181]], "relaxed_in": "r²SCAN", "starting_structure": "a calculated one, made by putting other elements into a structure from the Materials Project or the Crystallography Open Database and relaxing it with the learned potential PET-OMat"}, "ground_state": {"method": "r²SCAN", "program": "our DFT code", "energy_above_hull_meV_per_atom": 0, "magnetic_order": "none"}, "notes_on_the_results": {"notes": ["The highest energy at which Rb 4p holds most of the states is −10.92 eV, and the next band begins 3.60 eV above that.", "The remaining notes are on the crystal's structure and ground state.", "In our tests on compounds of Rh, Ir, Pd, Pt or Au with oxygen or a halogen, so narrow a gap in r²SCAN was typically 45 to 65% narrower than HSE06's, which may itself be too wide."]}, "run_times": {"this_property": ["Our DFT code, r²SCAN single point with density of states (12 atoms, 6×6×6 k-mesh, 11×11×11 k-mesh for the density of states): 24 s on 16 vCPUs (Intel Xeon)."]}}